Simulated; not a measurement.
{"formula": "DyAuPb", "space_group": "F-43m", "property": "Mössbauer parameters", "of": {"nucleus": "197Au"}, "method": {"name": "r²SCAN", "program": "our DFT code", "known_error": "In our tests on ten salts, and no alloy, its splittings missed the measured ones by 0.4 mm/s on average, and by as much where they were small."}, "notes": ["The parameters are for atoms at rest. They are calculated with harder PAW data than usual. Velocities are for the γ ray of 77.3 keV.", "The line was fitted to shifts from −1.47 to +2.45 mm/s, so one outside that range may be further off.", "The values leave out spin–orbit coupling.", "The remaining notes are on the crystal's structure and ground state.", "Dy is calculated as trivalent, with its 4f electrons held in the core, so their moment and levels are left out. Its PAW file is pslibrary's, regenerated with an added f projector that was set by agreement with VASP.", "The ground state's values with spin–orbit coupling are our DFT code's without it, plus the changes that VASP finds in r²SCAN, since our DFT code can't add it with our PAW files that hold 4f electrons in the core."], "caution": "The crystal's structure or ground state is in some doubt; see the notes after the results.", "values": {"sites": {"Au": {"isomer_shift_mm_per_s": null, "quadrupole_splitting_mm_per_s": 0}}}, "structure": {"cell": {"a": 6.775}, "sites": [["Dy", "4a", 0, 0, 0], ["Au", "4c", 0.25, 0.25, 0.25], ["Pb", "4b", 0.5, 0.5, 0.5]], "relaxed_in": "r²SCAN", "starting_structure": "a measured one from the Crystallography Open Database"}, "ground_state": {"method": "r²SCAN", "program": "our DFT code", "energy_above_hull_meV_per_atom": 0, "magnetic_order_without_4f_moments": "none"}, "notes_on_the_results": {"notes": ["At Au the isomer shift comes out as +4.86 mm/s.", "By Löwdin's projections, Au's d orbitals hold 9.54 electrons. These counts move charge from anions to cations, so they compare only between sites with like neighbours, and to about 0.03 electron.", "The isomer shift is against a source in Pt, from the density at the nucleus by a straight line that is fitted to the measured shifts of 12 sites. It misses those by nearly a fifth of their range, so the shift isn't given as a value. Any hyperfine field from the 4f moments of Dy is left out.", "The remaining notes are on the crystal's structure and ground state.", "The ground state's bands, in r²SCAN, touch or overlap only slightly, and that functional can close a real gap."]}, "run_times": {"this_property": ["Our DFT code, r²SCAN single point with electric field gradients, 2 runs (3 atoms, 800 eV cutoff): 21 s (17×17×17 k-mesh) and 57 s (23×23×23 k-mesh) on 4 vCPUs (AMD EPYC).", "Our DFT code, r²SCAN single point (3 atoms, 14×14×14 k-mesh): 11 s on 4 vCPUs (AMD EPYC).", "Together these used 5.9 vCPU-minutes."]}}